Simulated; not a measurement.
{"formula": "TiNiSb", "space_group": "F-43m", "property": "relaxed structure and ground state", "method": {"name": "revPBE", "program": "dft", "in_general": "The crystal is relaxed with density functional theory in a plane-wave PAW code, using revPBE, a GGA functional, with spin. DFT starts from a learned potential's guess (PET-MAD or PET-OMat) where that lies near the starting structure, and from the starting structure too where the guess goes far. A few collinear magnetic orders are tried wherever a moment survives, and the relaxation keeps the starting symmetry unless such an order lowers it. All this is at 0 K, for perfectly ordered crystals, without zero-point energy, spin–orbit coupling, a Hubbard U or long-range dispersion forces."}, "structure": {"cell": {"a": 5.987}, "sites": [["Ti", "4a", 0, 0, 0], ["Ni", "4c", 0.25, 0.25, 0.25], ["Sb", "4b", 0.5, 0.5, 0.5]], "relaxed_in": "revPBE", "starting_structure": "a measured one from the Crystallography Open Database", "before_relaxation": {"space_group": "F-43m", "cell": {"a": 5.878}, "sites": [["Ti", "4a", 0, 0, 0], ["Ni", "4c", 0.25, 0.25, 0.25], ["Sb", "4b", 0.5, 0.5, 0.5]]}}, "values": {"volume_Å3_per_atom": 17.88, "density_g_per_cm3": 7.07, "formation_energy_eV_per_atom": -0.474, "band_gap_eV": 0.0, "magnetic_order": "none"}, "measured": ["Measured at an unlisted temperature: a = 5.878 Å (Acta Physica Polonica, A 44, 147, 1973; COD 1539550). The relaxed volume is 5.7% larger."], "notes_on_the_results": {"notes": ["Relaxed TiNiSb: space group F-43m, 3 atoms in the primitive cell, 17.88 Å³ per atom, 7.07 g/cm³", "Neighbours: Ti has 4 Ni at 2.59 Å and 6 Sb at 2.99 Å. Ni has 4 Ti at 2.59 Å and 4 Sb at 2.59 Å. Sb has 4 Ni at 2.59 Å and 6 Ti at 2.99 Å.", "Formation energy: −0.474 eV per atom, from hcp Ti (space group P6_3/mmc), ferromagnetic fcc Ni (space group Fm-3m) and rhombohedral Sb (space group R-3m).", "Magnetism: no moments. No lower state came from starting with parallel or opposed spins.", "Band gap (revPBE): none, so it is a metal. The density of states at the Fermi level, averaged over about 0.1 eV, is 1.13 per eV per atom."]}, "run_times": {"this_calculation": ["revPBE single point, 12 runs: from 1 s (3 atoms, 9×9×9 k-mesh, light settings) to 52 s (6 atoms, 432 k-points, spin-polarised, light settings) on 4 vCPUs, summing to 2.6 min.", "revPBE relaxation, 2 runs (3 atoms): 10 s (16×16×16 k-mesh, 2 steps) and 14 s (9×9×9 k-mesh, 5 steps) on 4 vCPUs.", "revPBE single point with band energies (3 atoms, 9×9×9 k-mesh, bands at 145 k-points): 6 s on 4 vCPUs (AMD EPYC).", "Together these used 13 vCPU-minutes."]}}